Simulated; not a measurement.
{"formula": "In8As7P", "space_group": "F-43m", "property": "point defect", "of": {"defect": "P on As's site", "site": ["As", "4a", 0, 0, 0]}, "method": {"name": "HSE06 supercell at one k-point, with the atoms held where r²SCAN+rVV10 left them after a search in PBEsol, and corrected for its size", "program": "VASP 6.6.1, with our DFT code for the band gap and the permittivities, and pydefect 0.10.1 for the correction", "known_error": "This sort of defect wasn't checked systematically, but donors' levels deeper than 0.1 eV were 0.3 eV from measured ones on average, and anion vacancies' 0.5 eV."}, "notes": ["VASP then ran HSE06 on one of the defect's structures and on the perfect cell, with the atoms held. Those are the states that were stable in r²SCAN or might become so, and the hybrid hasn't tested any other charge. The valence-band top is the perfect cell's highest level, moved by r²SCAN's step from its k-point to the true top, and the gap of 0.5 eV is HSE06's by our DFT code.", "An electron that might trap itself beside it wasn't sought. Only the nearest neighbours are listed, so longer bonds may be left out."], "caution": "The crystal's structure or ground state is in some doubt; see the notes after the results.", "values": {"host_band_gap_eV": 0.53, "stable_charges": [0], "transition_levels": []}, "structure": {"cell": {"a": 12.114}, "sites": [["In", "16e", 0.1251, 0.1251, 0.1251], ["In", "16e", 0.6228, 0.6228, 0.6228], ["As", "4a", 0, 0, 0], ["As", "24g", 0.5004, 0.25, 0.25], ["P", "4b", 0.5, 0.5, 0.5]], "relaxed_in": "r²SCAN+rVV10", "starting_structure": "an ordered model of a disordered alloy, made by putting other elements into a structure from the Materials Project or the Crystallography Open Database and relaxing it with the learned potential PET-OMat"}, "ground_state": {"method": "r²SCAN+rVV10", "program": "our DFT code", "energy_above_hull_meV_per_atom": 2, "magnetic_order": "none"}, "notes_on_the_results": {"notes": ["Charges from +2 to −2 were calculated, in a supercell of 64 atoms whose images lie 12.1 Å apart. There, at one mean-value k-point, away from Γ, VASP relaxed twelve defect structures with PBEsol, and then, with r²SCAN+rVV10, the best at each charge that the defect held. A relaxation stops, often at its first step in the second functional, once it is predicted to gain under 4 meV more in the first or 8 meV in the second, and that gain is counted. One that runs out of steps may have up to 50 meV left. The size correction (after Kumagai and Oba) uses a static permittivity of 14.5, from our DFT code's perturbation theory with r²SCAN. That functional gives this crystal a direct gap of only 0.26 eV, so the permittivity is a rough one, from a coarse k-mesh that avoids the points of high symmetry. Of two sites it is on the one that is lowest at a charge of 0, by 0.01 eV in PBEsol. Its other charges were started only there, and on another site its levels may differ.", "The defect is neutral at every Fermi level, with no level found in the gap. No positive state was found to be stable in the gap. No negative state was found to be stable in the gap.", "Counting from the valence-band top, the study from r²SCAN+rVV10's energies, in the same gap, has no level in the gap.", "At a charge of 0, it has 4 In at 2.57 Å, where As had 4 In at 2.63 Å.", "The remaining notes are on the crystal's structure and ground state.", "In r²SCAN+rVV10, a gap as narrow as this crystal's is often half the real one, or less."]}, "run_times": {"this_property": ["Our DFT code, r²SCAN single point, 2 runs (16 atoms): 9 s (3×3×3 k-mesh) and 18 s (5×5×5 k-mesh) on 4 vCPUs (AMD EPYC).", "Our DFT code, r²SCAN single point with band energies (16 atoms, 4×4×4 k-mesh, bands at 32 k-points): 14 s on 16 vCPUs (AMD EPYC).", "Our DFT code, r²SCAN single point with band energies, 3 runs (16 atoms, 4×4×4 k-mesh): from 13 s (bands at 2 k-points) to 17 s (bands at 4 k-points) on 4 vCPUs (AMD EPYC), summing to 45 s.", "Our DFT code, HSE06 single point (16 atoms, 4×4×4 k-mesh): 1.7 min on 16 vCPUs (AMD EPYC).", "Our DFT code, HSE06 single point with band energies (16 atoms, 4×4×4 k-mesh, bands at 2 k-points): 2.8 min on 16 vCPUs (AMD EPYC).", "Our DFT code, r²SCAN DFPT permittivity and Born charges with their ground state (16 atoms, 3×3×3 k-mesh): 91 s on 16 vCPUs (AMD EPYC).", "Our DFT code, r²SCAN DFPT Γ-point phonons with their ground state (16 atoms, 3×3×3 k-mesh): 12 min on 16 vCPUs (AMD EPYC).", "pydefect, finite-size charge corrections, 10 runs: 2 to 3 s each on 4 vCPUs (Intel Xeon), summing to 23 s.", "Its runs, timed or not, include those on the perfect crystal, and the semilocal search for the defect's structures."]}}